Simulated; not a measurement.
{"formula": "Sr2Nb2O7", "space_group": "C2/m", "property": "orbital make-up of the electronic states", "method": {"name": "r²SCAN, with Löwdin's projections of the states", "program": "our DFT code", "known_error": "In our tests on 61 crystals, our DFT code and VASP agreed within 0.05 eV on a centre and 1 point on a share nine times in ten, but another choice of orbitals often changes a share by 10 to 60% of itself, and typically moves a centre by 0.1 eV, or by 0.3 for an early metal's d and 0.7 for a metal's p."}, "notes": ["Our DFT code projects the states on free atoms' orbitals, made orthogonal by Löwdin's method, and our own script averages over energy, so counts and shares are approximate.", "A shell's centre is the mean energy of the middle 80% of its filled states, over all its element's atoms, and its marks are the means around their 10% and 90% points. Its count includes its share of the bonds, so a formally empty shell has one too.", "What a shell has below the lowest energy that is counted, as in the 2s bands of N, O and F, is left out, so its count can be short.", "Energies are from the valence-band top, and states are counted down to −12 eV. A shell may have gaps between its marks, so its centre is a mean and needn't be a level. Weight in a distant band can pull a mark far out, and the centre too.", "The shares of the highest filled and the lowest empty state are means over any states that are degenerate with them. Those within 0.3 eV can differ, since a flatter band nearby can outweigh that state.", "The rest of the states lies in shells that aren't named, such as most elements' outer s, or in no orbital, as between the atoms. Most metals' empty p shells aren't projected on, so their neighbours' counts and shares take in part of that weight.", "The empty d shell of Sr is projected on for the shares, and not for the counts.", "The d shell of Sr is wide enough to take in part of the neighbours' states, so its weight in the filled states can be too high.", "The remaining notes are on the crystal's structure and ground state.", "In a wide-gap oxide of Ti, V, Nb, Ta, Mo or W, the gap in r²SCAN is typically 0 to 15% below the measured edge of absorption, by our tests."], "structure": {"cell": {"a": 6.992, "b": 10.256, "c": 5.599, "beta": 102.14}, "sites": [["Sr", "4g", 0, 0.3119, 0], ["Nb", "4i", 0.2475, 0, 0.3981], ["O", "2c", 0, 0, 0.5], ["O", "4i", 0.4282, 0, 0.7006], ["O", "8j", 0.2292, 0.1498, 0.2164]], "relaxed_in": "r²SCAN", "starting_structure": "a calculated one from the Alexandria database"}, "values": {"filled_shells": {"Nb 4d": {"electrons_per_atom": 2.6, "centre_eV": -2.76, "lower_mark_eV": -3.7, "upper_mark_eV": -1.8}, "O 2p": {"electrons_per_atom": 5.0, "centre_eV": -1.53, "lower_mark_eV": -3.1, "upper_mark_eV": -0.3}}, "shares_within_0.3_eV_of_the_valence_band_top_percent": {"O 2p": 95, "Sr 4d": 1, "the rest": 3}, "shares_within_0.3_eV_of_the_conduction_band_bottom_percent": {"Nb 4d": 73, "O 2p": 18, "Sr 4d": 3, "the rest": 5}, "shares_of_the_highest_filled_state_percent": {"O 2p": 97, "the rest": 2}, "shares_of_the_lowest_empty_state_percent": {"Nb 4d": 78, "O 2p": 14, "Sr 4d": 2, "the rest": 5}}, "ground_state": {"method": "r²SCAN", "program": "our DFT code", "energy_above_hull_meV_per_atom": 75, "magnetic_order": "none"}, "notes_on_the_results": {"notes": ["The remaining notes are on the crystal's structure and ground state.", "The crystal lies 75 meV per atom above another structure of this formula, a measured one (COD 2106522) in space group Cmc2_1."]}, "run_times": {"this_property": ["Our DFT code, r²SCAN single point with density of states, 2 runs (11 atoms, 5×5×5 k-mesh, 10×10×10 k-mesh for the density of states): 18 to 21 s each on 16 vCPUs (AMD EPYC).", "Of these, the runs added for the analysis of the shells (methods run: r²SCAN) used 4.8 vCPU-minutes.", "Of these, the runs added for the analysis of the band edges (methods run: r²SCAN) used 5.6 vCPU-minutes.", "A calculation may also rest on runs that weren't added for it."]}}